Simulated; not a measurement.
{"material": "amorphous Ge₅₀Te₃₅Se₁₅", "family": "selector and phase-change alloys", "design": {"base": "Ge", "second": "Se", "second_percent": 15, "third": "Te", "third_percent": 35, "fourth": null, "fourth_percent": 0}, "nominal_atomic_percent": {"Ge": 50.0, "Se": 15.0, "Te": 35.0}, "method": "One cell of this glass, which learned potentials quenched from the melt and DFT then relaxed. One cell's values scatter about the glass's. The melts were cooled under a load, which was chosen to bring six trial glasses near their measured densities. So fast a quench leaves more disorder than a real glass has, and the composition may really crystallise or unmix. VASP then calculated the cells in r²SCAN+rVV10 at one k-point, without spin. A cell counts as relaxed if no force is over 0.15 eV/Å. A learned potential proposes how the ions follow a strain or a field, and directions in which it slides are pinned. That can leave one cell's modulus a fifth too high. The moduli are Voigt's averages, an upper bound. Neighbours are counted within 0.4 Å of the sum of their covalent radii but not across four-membered rings, and their means are over the atoms. The mean bond length averages each kind of bond's median. The formation energy is from the elements' crystals and molecules, whose runs had their own cutoff and k-meshes, with no correction. The electrons' responses are plain r²SCAN's. The spectrum is of independent electrons on a finer mesh, with the empty bands raised by HSE06's shift. Tauc's line is fitted where α is 100,000 to 400,000 per cm. The index is at 1550 nm, from that spectrum alone. The index leaves out the defects' absorption, below the Tauc gap or under 0.25 eV in r²SCAN. A nearly gapless cell's index can be a fifth from the others'.", "check_against_measurements": {"summary": "Against measurements on chalcogenide films and glasses, this method's mean error, and its root-mean-square error in a change, were: density 3% low and 4% (32 cases, and 1 with no value); Young's modulus 14% low and 20% (32 cases); index 7% high and 11% (18 cases); dielectric constant κ 4% high and 24% (8 cases, and 2 with no value); Tauc gap 22% low and 29% (27 cases). Over amorphous materials of all sorts, they were 1% high and 2% for 50 bond lengths, and 1% high and 13% for 53 coordination numbers. Between like materials the Tauc gap did no better than predicting no change. There were too few cases to judge dielectric constant κ. No formation energy or thermal conductivity was compared.", "properties": {"density": {"bar": "met", "least_change_taken_as_resolved": "10%"}, "Young's modulus": {"bar": "missed, with an error in a change of 20%, against a bar of 13% and 44% for predicting no change", "least_change_taken_as_resolved": "22%"}, "refractive index": {"bar": "missed, with an error in a change of 11%, against a bar of 3.5% and 22% for predicting no change", "least_change_taken_as_resolved": "13%"}, "mean bond length": {"bar": "missed, with an error in a change of 2.7% among films, against a bar of 2% and 22% for predicting no change", "least_change_taken_as_resolved": "4%"}, "mean coordination number": {"bar": "missed, with an error in a change of 13% (15% among films), against a bar of 10% and 69% for predicting no change", "least_change_taken_as_resolved": "17%"}}, "failed": {"Tauc gap, between like materials": "an error in a change of 29%, against a bar of 9% and 24% for predicting no change"}}, "atoms_in_the_cell": {"Ge": 50, "Se": 15, "Te": 35}, "density_g_per_cm3": 5.329, "youngs_modulus_gpa": 29.75, "mean_coordination": 3.04, "mean_bond_length_angstrom": 2.649, "formation_energy_ev_per_atom": 0.014, "bulk_modulus_gpa": 21.799, "shear_modulus_gpa": 11.689, "failures": [], "structure_from_the_learned_potential": {"cubic_cell_side_angstrom": 14.185, "positions_angstrom": {"Ge": [[1.827, 3.552, 12.895], [5.894, 12.875, 13.151], [0.411, 7.337, 4.277], [9.558, 4.594, 6.207], [12.64, 8.21, 12.654], [8.471, 11.077, 11.056], [6.02, 7.883, 3.898], [0.378, 10.458, 13.292], [3.483, 10.114, 6.127], [3.123, 6.343, 9.586], [2.089, 7.497, 12.996], [8.938, 6.64, 12.671], [11.224, 6.238, 1.688], [9.496, 7.056, 5.546], [12.89, 6.774, 7.796], [11.087, 3.734, 11.519], [9.864, 0.398, 7.78], [6.558, 2.539, 12.331], [7.629, 0.531, 13.303], [0.976, 5.993, 2.291], [6.642, 5.82, 8.427], [5.24, 3.766, 3.709], [12.75, 2.216, 7.088], [8.105, 3.715, 1.222], [13.881, 14.073, 1.151], [4.254, 6.147, 3.672], [12.944, 10.691, 8.705], [4.711, 0.373, 7.393], [10.051, 10.32, 6.038], [10.921, 1.21, 5.624], [8.101, 2.014, 8.85], [10.775, 13.839, 3.571], [4.341, 10.465, 1.708], [0.34, 13.622, 7.251], [7.416, 13.679, 2.845], [3.053, 1.174, 4.152], [6.976, 11.871, 6.068], [0.756, 3.527, 6.349], [13.9, 9.898, 4.887], [8.337, 1.232, 1.368], [7.836, 8.231, 2.047], [2.15, 11.496, 2.443], [10.723, 12.215, 13.507], [0.62, 6.007, 9.493], [6.149, 9.107, 12.791], [3.754, 9.162, 12.007], [4.691, 2.591, 10.603], [12.029, 10.778, 1.812], [0.968, 0.571, 10.424], [1.172, 3.451, 2.433]], "Se": [[10.664, 0.913, 1.541], [10.061, 3.074, 4.411], [12.973, 12.905, 3.148], [6.25, 7.481, 0.33], [6.195, 4.108, 14.094], [5.114, 10.175, 4.114], [1.979, 13.676, 1.463], [0.517, 7.942, 11.003], [0.511, 2.045, 4.303], [4.37, 5.002, 8.121], [3.803, 3.049, 5.553], [3.125, 6.696, 1.583], [6.118, 0.682, 9.566], [0.376, 10.033, 1.594], [7.512, 10.987, 13.586]], "Te": [[3.066, 1.128, 12.223], [13.652, 6.005, 0.177], [1.954, 12.071, 5.027], [7.184, 3.608, 6.867], [2.845, 11.469, 12.753], [7.702, 8.349, 10.843], [1.134, 12.075, 9.282], [3.723, 5.54, 12.015], [0.126, 3.734, 10.765], [11.12, 10.544, 11.391], [12.268, 11.844, 6.261], [10.398, 4.137, 0.035], [4.885, 11.875, 7.831], [6.768, 0.299, 5.199], [8.882, 12.174, 8.07], [12.247, 0.497, 9.073], [10.476, 8.233, 7.824], [11.138, 4.007, 8.234], [11.493, 8.928, 3.742], [3.993, 8.792, 9.422], [2.608, 6.735, 5.596], [11.154, 6.434, 11.073], [10.222, 8.318, 0.25], [13.324, 12.955, 13.046], [13.762, 2.463, 0.599], [2.213, 1.382, 8.165], [8.296, 3.868, 10.806], [9.154, 11.742, 3.158], [5.193, 13.118, 1.582], [9.655, 14.147, 11.814], [3.581, 2.695, 1.815], [6.98, 7.783, 6.372], [12.963, 5.563, 5.381], [8.254, 5.681, 3.002], [0.365, 8.912, 7.374]]}}, "structure_relaxed_by_dft": {"cubic_cell_side_angstrom": 14.248, "positions_angstrom": {"Ge": [[1.632, 3.58, 12.836], [5.956, 12.953, 13.13], [0.309, 7.306, 4.14], [9.55, 4.528, 6.388], [12.466, 8.349, 12.663], [8.412, 11.041, 11.096], [6.079, 7.93, 3.93], [0.288, 10.586, 13.337], [3.526, 10.218, 6.187], [2.95, 6.369, 9.562], [1.93, 7.562, 13.008], [8.93, 6.587, 12.835], [11.276, 6.224, 1.676], [9.426, 6.966, 5.638], [13.104, 6.913, 7.638], [11.086, 3.678, 11.584], [9.923, 0.349, 7.832], [6.532, 2.588, 12.463], [7.665, 0.587, 13.382], [0.912, 5.976, 2.138], [6.391, 5.691, 8.513], [5.338, 3.823, 3.4], [12.99, 2.177, 7.245], [8.087, 3.79, 1.335], [13.888, 14.196, 1.24], [4.342, 6.172, 3.426], [13.194, 10.647, 8.79], [4.909, 0.222, 7.656], [10.259, 10.273, 6.072], [11.043, 1.248, 5.731], [8.168, 1.909, 9.03], [10.792, 13.957, 3.681], [4.325, 10.502, 1.688], [0.484, 13.738, 7.225], [7.389, 13.71, 2.874], [3.038, 1.131, 3.921], [7.042, 11.84, 6.068], [1.968, 3.925, 6.267], [14.036, 9.946, 4.788], [8.292, 1.258, 1.429], [7.913, 8.503, 2.185], [2.166, 11.63, 2.485], [10.716, 12.432, 13.552], [0.422, 6.144, 9.578], [6.158, 9.18, 12.938], [3.76, 9.153, 12.12], [4.711, 2.53, 10.684], [12.009, 10.867, 1.826], [1.007, 0.446, 10.416], [1.209, 3.497, 2.333]], "Se": [[10.631, 0.87, 1.588], [10.062, 3.074, 4.54], [12.974, 12.955, 3.223], [6.244, 7.678, 0.534], [6.248, 4.289, 14.128], [5.066, 10.193, 4.122], [1.95, 13.825, 1.499], [0.341, 8.101, 10.991], [0.753, 2.362, 4.392], [4.093, 4.87, 8.149], [4.156, 2.943, 5.415], [3.048, 6.867, 1.475], [6.23, 0.557, 9.843], [0.346, 10.207, 1.595], [7.57, 11.067, 13.664]], "Te": [[2.999, 1.114, 12.269], [13.695, 5.934, 14.227], [2.043, 12.219, 5.115], [7.202, 3.469, 7.027], [2.829, 11.511, 12.826], [7.705, 8.329, 10.97], [1.313, 12.11, 9.215], [3.506, 5.54, 12.004], [14.204, 3.791, 10.667], [11.079, 10.696, 11.417], [12.446, 11.818, 6.357], [10.398, 4.16, 0.071], [5.007, 11.8, 7.962], [6.533, 0.161, 5.2], [8.931, 12.197, 8.054], [12.234, 0.366, 9.155], [10.694, 8.125, 7.921], [11.229, 3.977, 8.32], [11.576, 8.978, 3.766], [3.97, 8.773, 9.479], [2.598, 6.504, 5.361], [11.08, 6.438, 11.157], [10.228, 8.331, 0.292], [13.357, 13.136, 13.14], [13.661, 2.503, 0.684], [2.392, 1.308, 8.224], [8.314, 3.877, 10.873], [9.203, 11.827, 3.304], [5.225, 13.153, 1.502], [9.812, 0.286, 11.96], [3.613, 2.71, 1.605], [6.881, 7.663, 6.504], [13.021, 5.533, 5.428], [8.521, 5.874, 3.036], [0.551, 8.932, 7.287]]}}, "run_times": ["melt and quench on a learned NEP in LAMMPS, and an anneal on PET-MAD-S 1.6, 6 runs (100 atoms): 893 to 1,124 s each on 4 vCPUs (AMD EPYC, Intel Xeon).", "r²SCAN+rVV10 relaxation in VASP, 6 runs (100 atoms): 463 to 1,796 s each on 16 vCPUs (AMD EPYC, Intel Xeon).", "r²SCAN response to a field in VASP, with no result, 3 runs: 60 to 95 s each on 16 vCPUs (AMD EPYC, Intel Xeon).", "r²SCAN+rVV10 elastic constants in VASP, 6 runs (100 atoms): 986 to 1,498 s each on 16 vCPUs (AMD EPYC, Intel Xeon).", "HSE06 levels in VASP, 4 runs (100 atoms): 179 to 280 s each on 16 vCPUs (AMD EPYC).", "r²SCAN optical spectrum in VASP, 4 runs (100 atoms): 468 to 757 s each on 16 vCPUs (AMD EPYC, Intel Xeon).", "r²SCAN response to a field in VASP (100 atoms): 3,998 s on 16 vCPUs (AMD EPYC).", "r²SCAN+rVV10 force constants in VASP (100 atoms): 620 s on 16 vCPUs (AMD EPYC)."]}